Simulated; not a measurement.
{"material": "amorphous SiO₂/largely crystalline HfO₂ with an oxide layer of 75% W and 25% Nb", "family": "dipole layers between amorphous silica and largely crystalline hafnia", "design": {"dopant": "W", "codopant": "Nb", "share": 25}, "added_cations_1e14_per_cm2": {"Nb": 1.81, "W": 5.44}, "method": "Learned potentials made this structure. NEP89 quenched the two films, and PET-MAD relaxed them, and then, with every mass set to 25 u, melted the middle of the stack at 5000 K, held it at 3200 K for 4.5 ps, cooled it to 1400 K in 9 ps and then to 100 K, and relaxed it. r²SCAN at 500 eV (PAW, Γ point, dipole correction) then relaxed it for up to 12 steps, towards 0.12 eV/Å. Atoms tagged 0 stayed where the potentials put them, and those tagged 2 moved as one body. The undoped stacks' and crystalline oxides' values were calculated beforehand in the DFT code, with the same PAW files. A threshold shift is the vacuum step of a blank, which is the same stack with a layer of HfO₂, less this stack's.", "check_against_measurements": "This method missed its check: for six elements, differences between mean shifts were 0.32 V off, where 0.25 was allowed and predicting no change gives 0.44. That supports a large change's direction, and not its size. The other quantities are unchecked. No measured shift was compared for Nb. No measured shift was compared for W.", "limits": "There is no silicon channel, gate metal or fixed charge, and the layer was put at the interface by hand. The potentials have no explicit long-range electrostatics. PET-MAD's energies favour large dipoles more than r²SCAN's do, so it probably exaggerates differences between layers. The slab's free faces can set its gap. The melt's height is fixed by an assumed volume for each oxide, which the added thickness mostly repeats.", "note": "This is one small glass. Its step scatters from glass to glass by 0.6 to 1.2 V, depending on the layer, so only the mean of many is a prediction. A state's shares are as the DFT code divides it among the atoms, and another division would give other shares.", "zero_of_the_shifts": "The blank only adds HfO₂ to HfO₂, which should shift nothing, yet its vacuum step lies 0.26 ± 0.05 V from that of the stack with no layer, for an unknown cause. So the zero of these shifts is unsure by about that much, and those from the blank were mostly more negative than the measured ones. This layer's mean shift is negative from the blank and positive from the stack with no layer, so the calculation doesn't show which way it moves a threshold.", "threshold_shift_of_all_cells_V": {"mean": -0.154, "standard_error": 0.077, "cells": 127, "mean_from_the_stack_with_no_layer": 0.11}, "r2SCAN": {"vacuum_step_hafnia_less_silica_eV": -1.106, "slab_gap_eV": 2.669, "highest_filled_state_shares": {"Si": 0.0, "O": 0.95, "Hf": 0.04, "W": 0.0, "Nb": 0.01}, "lowest_empty_state_shares": {"Si": 0.0, "O": 0.37, "Hf": 0.05, "W": 0.53, "Nb": 0.05}, "threshold_shift_V": -0.746, "largest_force_left_eV_per_angstrom": 0.116, "dopants": {"Nb": {"effective_coordination_number": 5.26, "oxygen_bond_angstrom": 1.959, "share_of_its_oxygens_on_Si": 0.0, "share_of_its_oxygens_on_Hf": 0.83}, "W": {"effective_coordination_number": 4.48, "oxygen_bond_angstrom": 1.829, "share_of_its_oxygens_on_Si": 0.0, "share_of_its_oxygens_on_Hf": 0.58}}, "Si_O_Si_bridges": 47, "oxygens_on_one_Si": 2, "O_O_bonds": 0}, "structure_from_the_learned_potentials": {"cell_angstrom": [10.5, 10.5, 30.0], "elements": "Si Si Si O O O O O Si O O O O O O O O O Si O Si O O O Si O O O O O Si O Si O O Si Si O Si Si Si O O O Si O O O Si O O Si O Si Si O O O O O O O O Si O O O Si Si O Si Si Hf O O Hf Hf O Hf O O O O O O Hf O Hf O Hf Hf O O Hf Hf O O O O Hf O O Hf O O O O Hf Hf Hf O Hf O O O O O Hf O O O O O Hf O Hf Hf O Hf O O O Hf O Hf O O O O O Hf O O O O O W O O O O O O O O Nb O W O O O O W O O O O W W O O O W Nb O", "tags": "1010001100100101101101001010101101011000111101100110110100011001010110001221222122211212222212121222111211211122111121211121212211112222212111211111111111111111111111111111111", "positions_angstrom": [[4.785, 8.187, 11.107], [5.356, 6.507, 5.626], [5.455, 1.728, 8.953], [4.18, 5.397, 5.464], [1.628, 4.806, 5.393], [1.114, 8.47, 7.56], [4.865, 2.754, 10.04], [4.826, 4.102, 12.258], [8.049, 5.33, 5.837], [6.78, 2.412, 8.29], [0.928, 2.51, 12.441], [6.089, 2.103, 5.773], [2.906, 4.525, 7.689], [3.392, 1.841, 12.057], [0.042, 10.028, 5.761], [8.811, 3.06, 11.391], [4.848, 6.79, 11.945], [6.75, 5.894, 5.032], [2.902, 5.609, 8.903], [5.647, 9.323, 11.884], [1.043, 8.726, 5.967], [5.397, 7.982, 9.609], [2.514, 9.02, 5.408], [9.442, 9.755, 8.094], [0.498, 1.802, 9.258], [4.476, 9.098, 7.312], [3.246, 8.664, 10.974], [7.927, 3.803, 6.346], [3.446, 1.92, 14.714], [8.487, 1.21, 6.542], [9.674, 4.14, 10.455], [1.873, 1.499, 10.05], [0.017, 8.71, 8.717], [8.952, 4.868, 14.139], [3.513, 2.834, 5.752], [1.892, 1.431, 11.709], [8.944, 1.328, 11.44], [0.571, 7.324, 5.307], [4.574, 1.642, 6.125], [4.758, 7.742, 8.146], [4.733, 2.595, 11.654], [9.879, 1.051, 10.167], [5.695, 0.356, 9.774], [5.889, 1.564, 12.156], [0.358, 5.767, 5.746], [0.194, 3.377, 9.465], [0.848, 9.283, 9.948], [5.62, 6.753, 7.208], [9.351, 6.058, 8.272], [1.538, 5.873, 9.765], [8.817, 5.034, 9.423], [4.083, 9.208, 5.731], [4.014, 5.229, 10.017], [1.243, 6.032, 11.369], [9.804, 0.37, 6.965], [9.682, 7.396, 9.104], [4.896, 7.964, 5.006], [0.142, 5.61, 7.367], [4.504, 1.344, 7.73], [7.818, 0.215, 11.197], [2.531, 5.442, 12.162], [0.369, 1.413, 7.669], [4.37, 0.25, 5.307], [4.073, 5.395, 11.63], [9.456, 5.36, 5.011], [1.028, 7.577, 11.844], [3.315, 7.041, 8.312], [1.689, 8.976, 11.283], [6.228, 0.213, 11.299], [8.207, 6.273, 7.158], [3.06, 4.377, 6.065], [7.349, 2.369, 6.754], [6.727, 7.471, 19.333], [9.927, 5.139, 24.938], [6.431, 7.946, 24.993], [8.103, 10.203, 20.891], [1.181, 9.097, 24.562], [9.929, 10.389, 24.939], [8.178, 3.846, 24.566], [2.662, 7.322, 14.598], [1.179, 7.627, 23.171], [1.178, 5.103, 22.98], [2.928, 5.139, 24.933], [9.904, 0.945, 21.241], [3.37, 5.712, 18.936], [2.929, 1.264, 23.463], [9.941, 6.282, 21.415], [8.181, 9.096, 24.566], [6.426, 2.696, 24.994], [6.428, 1.26, 23.468], [1.178, 3.847, 24.561], [8.177, 2.376, 23.18], [6.556, 6.335, 21.249], [2.93, 6.513, 23.463], [8.161, 4.839, 20.87], [4.687, 10.352, 22.981], [9.91, 8.839, 21.398], [2.93, 7.949, 24.989], [4.684, 5.104, 22.982], [4.679, 3.847, 24.564], [2.514, 7.635, 17.364], [0.637, 3.614, 18.46], [1.25, 4.887, 20.877], [8.18, 7.626, 23.177], [8.557, 6.327, 19.475], [10.068, 3.727, 20.944], [8.178, 5.1, 22.983], [9.872, 2.986, 13.623], [4.513, 4.886, 17.586], [4.464, 9.73, 20.775], [4.682, 7.628, 23.175], [9.927, 1.261, 23.466], [2.892, 6.162, 21.336], [8.544, 8.712, 19.328], [9.292, 1.202, 12.997], [6.431, 9.078, 20.712], [8.178, 10.351, 22.984], [9.811, 2.212, 19.495], [6.428, 5.137, 24.94], [4.631, 7.558, 20.028], [1.183, 1.191, 19.409], [6.3, 3.85, 21.06], [1.177, 10.352, 22.979], [6.436, 2.313, 19.722], [9.932, 7.949, 24.989], [4.743, 5.251, 20.648], [4.683, 9.097, 24.564], [1.177, 2.376, 23.172], [1.169, 10.204, 20.853], [2.605, 8.721, 21.215], [2.694, 3.562, 20.717], [6.683, 2.487, 17.519], [6.43, 6.511, 23.467], [4.68, 2.378, 23.174], [9.928, 6.512, 23.465], [6.43, 10.387, 24.942], [2.93, 10.39, 24.932], [8.167, 3.471, 19.4], [2.927, 2.699, 24.987], [8.15, 2.387, 15.007], [3.113, 1.986, 19.542], [3.323, 9.425, 19.032], [9.929, 2.699, 24.991], [0.761, 8.789, 19.305], [0.921, 6.434, 19.478], [10.416, 5.085, 11.589], [3.566, 7.865, 15.925], [6.033, 8.848, 17.825], [3.291, 1.85, 17.45], [6.974, 4.873, 16.052], [5.418, 8.592, 15.242], [4.67, 3.455, 19.115], [7.676, 7.164, 17.194], [9.328, 1.82, 17.333], [1.608, 10.359, 12.144], [0.849, 4.261, 16.76], [2.919, 0.809, 21.284], [3.965, 0.971, 16.025], [3.26, 9.791, 15.866], [7.83, 7.428, 14.832], [2.628, 4.6, 16.599], [0.418, 3.153, 15.331], [9.934, 7.625, 20.01], [7.948, 10.092, 16.199], [4.856, 0.917, 19.629], [5.747, 0.854, 15.922], [8.098, 0.947, 19.333], [8.33, 5.811, 15.553], [7.79, 1.537, 16.497], [6.68, 1.139, 21.404], [4.695, 6.465, 16.347], [9.94, 5.606, 16.532], [6.897, 8.589, 16.269], [2.743, 7.659, 19.462], [5.918, 5.666, 18.823]]}, "structure_after_r2SCAN": {"cell_angstrom": [10.5, 10.5, 30.0], "elements": "Si Si Si O O O O O Si O O O O O O O O O Si O Si O O O Si O O O O O Si O Si O O Si Si O Si Si Si O O O Si O O O Si O O Si O Si Si O O O O O O O O Si O O O Si Si O Si Si Hf O O Hf Hf O Hf O O O O O O Hf O Hf O Hf Hf O O Hf Hf O O O O Hf O O Hf O O O O Hf Hf Hf O Hf O O O O O Hf O O O O O Hf O Hf Hf O Hf O O O Hf O Hf O O O O O Hf O O O O O W O O O O O O O O Nb O W O O O O W O O O O W W O O O W Nb O", "tags": "1010001100100101101101001010101101011000111101100110110100011001010110001221222122211212222212121222111211211122111121211121212211112222212111211111111111111111111111111111111", "positions_angstrom": [[4.85, 8.142, 11.098], [5.356, 6.507, 5.626], [5.475, 1.702, 8.947], [4.18, 5.397, 5.464], [1.628, 4.806, 5.393], [1.114, 8.47, 7.56], [4.879, 2.709, 10.042], [4.848, 4.037, 12.255], [8.049, 5.33, 5.837], [6.78, 2.412, 8.29], [1.165, 2.455, 12.329], [6.089, 2.103, 5.773], [2.906, 4.525, 7.689], [3.561, 1.631, 12.036], [0.042, 10.028, 5.761], [8.895, 2.977, 11.333], [4.936, 6.732, 11.914], [6.75, 5.894, 5.032], [2.925, 5.601, 8.905], [5.709, 9.303, 11.846], [1.043, 8.726, 5.967], [5.436, 7.962, 9.59], [2.514, 9.02, 5.408], [9.442, 9.755, 8.094], [0.593, 1.776, 9.246], [4.476, 9.098, 7.312], [3.295, 8.57, 10.969], [7.927, 3.803, 6.346], [4.291, 1.633, 14.663], [8.487, 1.21, 6.542], [9.75, 4.09, 10.45], [1.998, 1.405, 9.969], [0.017, 8.71, 8.717], [9.402, 4.575, 14.222], [3.513, 2.834, 5.752], [2.057, 1.312, 11.62], [9.067, 1.282, 11.416], [0.571, 7.324, 5.307], [4.574, 1.642, 6.125], [4.758, 7.742, 8.146], [4.826, 2.528, 11.656], [9.998, 0.995, 10.142], [5.796, 0.334, 9.744], [6.052, 1.558, 12.103], [0.358, 5.767, 5.746], [0.328, 3.349, 9.497], [0.882, 9.204, 9.956], [5.62, 6.753, 7.208], [9.351, 6.058, 8.272], [1.572, 5.877, 9.771], [8.892, 4.983, 9.41], [4.083, 9.208, 5.731], [4.046, 5.195, 10.001], [1.291, 5.988, 11.376], [9.804, 0.37, 6.965], [9.668, 7.4, 9.097], [4.896, 7.964, 5.006], [0.142, 5.61, 7.367], [4.504, 1.344, 7.73], [7.932, 0.163, 11.198], [2.589, 5.404, 12.156], [0.369, 1.413, 7.669], [4.37, 0.25, 5.307], [4.128, 5.347, 11.618], [9.456, 5.36, 5.011], [1.076, 7.524, 11.885], [3.315, 7.041, 8.312], [1.739, 8.893, 11.274], [6.341, 0.178, 11.265], [8.207, 6.273, 7.158], [3.06, 4.377, 6.065], [7.349, 2.369, 6.754], [7.529, 7.092, 19.348], [10.75, 4.741, 24.938], [7.254, 7.548, 24.994], [8.911, 9.826, 20.891], [2.004, 8.699, 24.563], [10.752, 9.991, 24.939], [9.001, 3.448, 24.567], [3.339, 6.965, 14.629], [2.002, 7.229, 23.172], [2.001, 4.705, 22.98], [3.751, 4.741, 24.934], [10.715, 0.558, 21.228], [4.183, 5.381, 18.89], [3.752, 0.865, 23.464], [10.76, 5.897, 21.411], [9.004, 8.698, 24.567], [7.249, 2.298, 24.994], [7.251, 0.862, 23.469], [2.002, 3.449, 24.562], [9.0, 1.978, 23.181], [7.376, 5.953, 21.246], [3.753, 6.115, 23.464], [8.979, 4.458, 20.867], [5.51, 9.954, 22.981], [10.729, 8.448, 21.422], [3.753, 7.551, 24.989], [5.508, 4.705, 22.982], [5.502, 3.449, 24.564], [3.204, 7.302, 17.379], [1.388, 3.201, 18.356], [2.068, 4.524, 20.895], [9.003, 7.228, 23.178], [9.37, 5.944, 19.482], [10.902, 3.348, 20.902], [9.001, 4.702, 22.984], [10.273, 2.768, 13.703], [5.34, 4.542, 17.544], [5.277, 9.35, 20.778], [5.505, 7.229, 23.176], [10.75, 0.863, 23.467], [3.712, 5.781, 21.331], [9.36, 8.338, 19.341], [9.541, 1.096, 12.927], [7.238, 8.708, 20.712], [9.001, 9.953, 22.984], [10.621, 1.83, 19.474], [7.252, 4.739, 24.941], [5.439, 7.182, 20.052], [2.0, 0.819, 19.402], [7.106, 3.482, 21.057], [2.001, 9.954, 22.98], [7.233, 1.94, 19.742], [10.755, 7.55, 24.99], [5.549, 4.87, 20.626], [5.506, 8.699, 24.565], [2.0, 1.978, 23.173], [1.987, 9.837, 20.855], [3.417, 8.346, 21.212], [3.498, 3.201, 20.675], [7.46, 2.053, 17.594], [7.254, 6.112, 23.468], [5.503, 1.98, 23.175], [10.751, 6.114, 23.466], [7.253, 9.989, 24.943], [3.754, 9.992, 24.933], [8.974, 3.084, 19.408], [3.75, 2.301, 24.988], [8.779, 2.056, 15.132], [3.921, 1.617, 19.521], [4.171, 9.043, 19.014], [10.752, 2.3, 24.992], [1.569, 8.425, 19.322], [1.732, 6.055, 19.485], [10.475, 5.04, 11.584], [4.237, 7.563, 15.936], [6.775, 8.481, 17.852], [4.063, 1.499, 17.417], [7.539, 4.487, 16.254], [6.061, 8.319, 15.256], [5.466, 3.106, 19.088], [8.403, 6.822, 17.239], [10.124, 1.37, 17.318], [1.692, 10.286, 12.111], [1.588, 3.924, 16.698], [3.732, 0.434, 21.276], [4.697, 0.627, 15.976], [3.886, 9.485, 15.813], [8.361, 7.017, 14.889], [3.376, 4.245, 16.576], [1.044, 2.861, 15.267], [10.749, 7.258, 20.026], [8.69, 9.677, 16.168], [5.656, 0.558, 19.641], [6.472, 0.456, 15.985], [8.898, 0.559, 19.324], [8.891, 5.448, 15.731], [8.542, 1.101, 16.577], [7.498, 0.751, 21.407], [5.418, 6.208, 16.392], [10.566, 5.208, 16.561], [7.558, 8.233, 16.258], [3.562, 7.278, 19.453], [6.71, 5.301, 18.828]]}, "run_times": ["melt and quench of 2 cells with the learned potential PET-MAD, 64 runs (175 atoms): 2,221 to 6,387 s each on 4 vCPUs (AMD EPYC, Intel Xeon).", "r²SCAN relaxation, 128 runs (175 atoms): 112 to 1,471 s each on 16 vCPUs (AMD EPYC, Intel Xeon).", "HSE06 single point, 4 runs (175 atoms): 628 to 1,194 s each on 16 vCPUs (AMD EPYC, Intel Xeon)."]}